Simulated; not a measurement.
{"material": "PdGe on AlP(001)", "family": "semiconductors under one contact", "design": {"semiconductor": "AlP", "face": "(001)", "contact": "PdGe"}, "name": "PdGe on AlP(001)", "semiconductor": "AlP", "semiconductor_face": "(001)", "contact": "PdGe", "contact_structure": "MnP type", "contact_space_group": "Pnma", "spin": "none, so any magnetic order is left out", "terminating_element": null, "segregated_element": null, "method": "Periodic cells of alternating semiconductor and contact, each with two interfaces and its own orientation of the contact, which takes the strain. The learned potential PET-MAD chose each cell's endings and arrangement. Our DFT code then relaxed all but the semiconductor's middle in r²SCAN (PAW, 480 eV). A barrier joins r²SCAN's Fermi level to the bulk's HSE06 band edges through the electrostatic potential in that middle, with spin–orbit coupling in the valence edge. It and the interface energy are means of the cell's two interfaces. The interface energy is against the bulk semiconductor and the strained contact, whose strain energy is the learned potential's, at the chemical potentials given, which are in the middle of any range that is left free, and against the pure element for any added atoms. That with no reservoir has each cell at the potentials that favour it least, of those that the two crystals allow. A relaxation has settled once its forces are under 0.12 eV/Å and the next step promises under 0.03 eV, or once they are under 0.35 eV/Å and two steps have gained under 0.03 eV.", "check_against_measurements": {"summary": "The calculated electron barriers were compared with 84 published values, for cleanly laid metals and a few silicides on 16 semiconductors, and their difference between two semiconductors under one contact was 0.42 eV off (root mean square), or 0.38 eV without two partly finished cases. Diamond, SiC, GaN and ZnO were then set aside, as their barriers had been 0.6 to 1.2 eV off in separate checks of changing the contact, and on the other eleven it was 0.30 eV off, against 0.58 eV for predicting none, with barriers that were 0.16 eV too low on average, and nearly 0.4 eV on ZnS, ZnTe and CdTe. The difference between two contacts on one III–V crystal was worse than predicting none, and so was that between two nitrides or other such compounds on Si or Ge. On Ge, counting a later comparison, six of the seven contacts that were calculated under 0.35 eV measure 0.49 to 0.60. The ordered alloys, InAs, GaSb, AlSb, AlP, BP, BAs, BeTe, CdSe, the polar faces of CdS, compound contacts on any of these but Si and Ge, hole barriers, interface energies and the effect of changing the face are unchecked.", "properties": {"electron barrier": {"bar": "missed, with an error in a change of 0.42 eV, against a bar of 0.40 and 1.50 for predicting no change, once two partly finished cases are counted", "least_change_taken_as_resolved": "0.45 eV"}}, "failed": {"a barrier's change between two contacts on one III–V crystal": "an error in a change of 0.22 eV, against a bar of 0.40 and 0.17 for predicting no change", "a barrier's change between two nitrides or other such compounds on Si or Ge": "an error in a change of 0.36 eV, against a bar of 0.40 and 0.26 for predicting no change"}}, "notes": ["every interface is clean and at 0 K; the search lets the outer 3 to 4 Å of each crystal mix, which for a reactive metal can take up most or all of the contact, as that may be only 11 Å thick", "the search is short and can miss the lowest arrangement, and the barriers have no image lowering or band bending", "the k-mesh is shifted to leave out the zone's centre, so states at a band's very edge aren't sampled; a negative barrier means that the Fermi level lies in the band, and its size is rough", "VASP supplied the band edges' small steps from the k-mesh to the true extrema, and the spin–orbit shift"], "electron_barrier_eV": 0.81, "hole_barrier_eV": 1.45, "hse06_band_gap_eV": 2.26, "interface_energy_J_per_m2": 1.03, "interface_energy_with_no_reservoir_J_per_m2": 1.59, "values_are": "means over the cells", "cells_without_a_result": 0, "barrier_standard_error_eV": 0.08, "barrier_standard_error_is": "from the 0.14 eV by which such a contact's cells usually scatter", "chemical_potentials_against_the_elements_eV": {"Al": -0.75, "P": -0.75, "Pd": -0.42, "Ge": -0.42}, "cells": [{"contact_face": "(001)", "contact_strains_percent": [2.6, -5.3], "area_angstrom2": 59.9, "formula": "Al36Ge24P32Pd32", "electron_barrier_eV": 0.85, "hole_barrier_eV": 1.41, "interface_energy_J_per_m2": 0.96, "rough_electron_barriers_at_the_semiconductors_upper_and_lower_faces_from_the_field_in_its_middle_eV": [0.91, 0.78], "depth_of_the_deepest_atom_whose_bonding_differs_from_the_bulks_angstrom": 4.1, "k_mesh": [6, 2, 1], "largest_force_eV_per_angstrom": 0.078, "relaxation_settled": true, "thickest_mixed_layer_angstrom": 0.7, "contact_atoms": 56, "contact_atoms_over_3.6_angstrom_from_the_semiconductors": 35, "structure_from_the_learned_potential": {"lattice_angstrom": [[3.869, 3.869, 0.0], [-7.738, 7.738, 0.0], [-1.348, 1.013, 37.884]], "species": ["Pd", "Pd", "Pd", "Ge", "Ge", "Ge", "Ge", "Ge", "Ge", "Pd", "Pd", "Pd", "Pd", "Pd", "Pd", "Al", "Al", "Al", "Pd", "Al", "P", "P", "P", "P", "Al", "Al", "Al", "Al", "P", "P", "P", "P", "Al", "Al", "Al", "Al", "P", "P", "P", "P", "Al", "Al", "Al", "Al", "P", "P", "P", "P", "Al", "Al", "Al", "Al", "P", "P", "P", "P", "Al", "Al", "Al", "Al", "P", "P", "P", "P", "Al", "Al", "Al", "Al", "P", "P", "P", "P", "Al", "Al", "Al", "Al", "P", "P", "P", "P", "Al", "Pd", "Al", "Al", "Al", "Pd", "Pd", "Pd", "Pd", "Pd", "Pd", "Ge", "Ge", "Ge", "Ge", "Ge", "Ge", "Pd", "Pd", "Pd", "Pd", "Pd", "Pd", "Ge", "Ge", "Ge", "Ge", "Ge", "Ge", "Pd", "Pd", "Pd", "Pd", "Pd", "Pd", "Ge", "Ge", "Ge", "Ge", "Ge", "Ge", "Pd", "Pd", "Pd"], "cartesian_positions_angstrom": [[1.223, 4.653, -16.14], [-1.429, 7.281, -16.111], [-4.009, 9.78, -15.946], [-2.831, 3.244, -15.438], [-5.355, 5.866, -15.288], [-0.192, 0.724, -15.243], [-0.068, 3.422, -14.424], [-2.611, 5.986, -14.361], [-5.071, 8.767, -13.911], [-0.145, 5.874, -13.682], [2.279, 3.502, -13.552], [-2.508, 8.3, -13.463], [-2.13, 3.981, -13.13], [-4.677, 6.495, -12.905], [0.447, 1.449, -12.863], [-3.341, 10.618, -12.296], [-0.499, 7.729, -11.839], [0.044, 3.913, -11.679], [1.856, 5.63, -11.583], [-3.406, 7.821, -11.238], [0.12, 1.892, -10.414], [-0.131, 5.905, -10.275], [-3.923, 5.736, -10.313], [-3.84, 9.778, -10.133], [-1.908, 1.93, -8.991], [-2.001, 5.744, -8.878], [1.911, 1.949, -8.89], [-5.776, 5.833, -8.819], [-1.927, 3.819, -7.543], [1.922, 3.9, -7.559], [-1.936, 7.712, -7.529], [-5.789, 7.773, -7.494], [-0.013, 0.005, -6.158], [0.005, 3.874, -6.16], [-3.864, 3.854, -6.158], [-3.857, 7.744, -6.134], [0.0, 1.935, -4.788], [0.0, 5.804, -4.788], [-3.869, 5.804, -4.788], [-3.869, 9.673, -4.788], [-1.935, 9.673, -3.42], [1.935, 1.935, -3.42], [1.935, 5.804, -3.42], [-1.935, 5.804, -3.42], [-5.804, 7.738, -2.052], [1.935, 3.869, -2.052], [-1.935, 3.869, -2.052], [-1.935, 7.738, -2.052], [-3.869, 3.869, -0.684], [-3.869, 7.738, -0.684], [0.0, 0.0, -0.684], [0.0, 3.869, -0.684], [-3.869, 5.804, 0.684], [-3.869, 9.673, 0.684], [0.0, 1.935, 0.684], [0.0, 5.804, 0.684], [1.935, 5.804, 2.052], [-1.935, 5.804, 2.052], [-5.804, 5.804, 2.052], [1.935, 1.935, 2.052], [-1.935, 3.869, 3.42], [-1.935, 7.738, 3.42], [-5.804, 7.738, 3.42], [1.935, 3.869, 3.42], [0.0, 0.0, 4.788], [0.0, 3.869, 4.788], [-3.869, 3.869, 4.788], [-3.869, 7.738, 4.788], [0.025, 1.93, 6.187], [0.058, 5.804, 6.141], [-3.916, 5.796, 6.15], [-3.905, 9.684, 6.177], [-1.918, 5.751, 7.387], [-1.986, 9.69, 7.538], [1.97, 5.716, 7.573], [1.936, 2.062, 7.611], [-1.856, 3.87, 8.758], [-5.741, 7.81, 8.893], [-2.074, 7.572, 8.861], [1.886, 3.918, 9.099], [-3.839, 4.179, 9.834], [-1.943, 9.612, 10.271], [0.063, 0.164, 10.302], [-3.904, 7.414, 10.518], [-1.112, 4.353, 10.964], [1.318, 4.19, 11.473], [-1.407, 6.844, 11.478], [-4.272, 9.571, 11.784], [-3.534, 5.176, 12.096], [-0.481, 2.149, 12.138], [-6.134, 7.606, 12.378], [0.914, 6.491, 12.423], [-2.086, 8.982, 12.888], [3.078, 3.794, 13.205], [0.42, 3.68, 13.871], [-2.158, 6.249, 13.869], [-4.856, 8.798, 14.113], [-2.15, 3.707, 14.549], [-4.641, 6.285, 14.692], [0.457, 1.241, 14.854], [-2.757, 8.262, 15.415], [2.399, 3.133, 15.573], [-0.2, 5.651, 15.342], [-6.689, 6.86, 16.172], [-1.633, 1.781, 16.154], [-4.107, 4.256, 16.078], [-4.0, 7.021, 17.166], [1.146, 1.853, 17.268], [-1.414, 4.427, 17.106], [-4.089, 9.512, 17.934], [1.057, 4.361, 17.916], [-1.494, 6.921, 17.842], [-6.014, 7.564, 18.656], [-0.884, 2.433, 18.647], [-3.424, 4.982, 18.579], [-2.048, 8.928, 19.315], [3.091, 3.808, 19.396], [0.493, 6.374, 19.323], [-4.825, 8.836, 20.414], [0.416, 3.605, 20.402], [-2.201, 6.237, 20.343], [-4.686, 6.327, 21.046], [0.442, 1.144, 21.175], [-2.104, 3.75, 21.043]]}, "structure_relaxed_in_r2scan": {"lattice_angstrom": [[3.869, 3.869, 0.0], [-7.738, 7.738, 0.0], [-1.41, 1.048, 37.928]], "species": ["Pd", "Pd", "Pd", "Ge", "Ge", "Ge", "Ge", "Ge", "Ge", "Pd", "Pd", "Pd", "Pd", "Pd", "Pd", "Al", "Al", "Al", "Pd", "Al", "P", "P", "P", "P", "Al", "Al", "Al", "Al", "P", "P", "P", "P", "Al", "Al", "Al", "Al", "P", "P", "P", "P", "Al", "Al", "Al", "Al", "P", "P", "P", "P", "Al", "Al", "Al", "Al", "P", "P", "P", "P", "Al", "Al", "Al", "Al", "P", "P", "P", "P", "Al", "Al", "Al", "Al", "P", "P", "P", "P", "Al", "Al", "Al", "Al", "P", "P", "P", "P", "Al", "Pd", "Al", "Al", "Al", "Pd", "Pd", "Pd", "Pd", "Pd", "Pd", "Ge", "Ge", "Ge", "Ge", "Ge", "Ge", "Pd", "Pd", "Pd", "Pd", "Pd", "Pd", "Ge", "Ge", "Ge", "Ge", "Ge", "Ge", "Pd", "Pd", "Pd", "Pd", "Pd", "Pd", "Ge", "Ge", "Ge", "Ge", "Ge", "Ge", "Pd", "Pd", "Pd"], "cartesian_positions_angstrom": [[1.261, 4.637, -16.172], [-1.346, 7.206, -16.099], [-3.963, 9.76, -15.936], [-2.744, 3.218, -15.491], [-5.332, 5.803, -15.323], [-0.18, 0.695, -15.266], [-0.012, 3.371, -14.489], [-2.565, 5.947, -14.338], [-5.112, 8.765, -13.964], [-0.06, 5.851, -13.675], [2.302, 3.512, -13.545], [-2.521, 8.302, -13.45], [-2.058, 3.915, -13.146], [-4.684, 6.48, -12.917], [0.438, 1.473, -12.848], [-3.341, 10.628, -12.283], [-0.459, 7.767, -11.918], [0.076, 3.863, -11.699], [1.872, 5.552, -11.552], [-3.468, 7.821, -11.244], [0.108, 1.908, -10.362], [-0.171, 5.922, -10.347], [-3.934, 5.719, -10.299], [-3.842, 9.776, -10.121], [-1.947, 1.949, -9.0], [-1.999, 5.755, -8.892], [1.905, 1.964, -8.874], [-5.778, 5.836, -8.818], [-1.945, 3.832, -7.548], [1.91, 3.917, -7.552], [-1.942, 7.713, -7.528], [-5.796, 7.775, -7.488], [-0.023, 0.007, -6.162], [-0.007, 3.874, -6.166], [-3.875, 3.856, -6.161], [-3.862, 7.744, -6.139], [0.0, 1.935, -4.788], [0.0, 5.804, -4.788], [-3.869, 5.804, -4.788], [-3.869, 9.673, -4.788], [-1.935, 9.673, -3.42], [1.935, 1.935, -3.42], [1.935, 5.804, -3.42], [-1.935, 5.804, -3.42], [-5.804, 7.738, -2.052], [1.935, 3.869, -2.052], [-1.935, 3.869, -2.052], [-1.935, 7.738, -2.052], [-3.869, 3.869, -0.684], [-3.869, 7.738, -0.684], [0.0, 0.0, -0.684], [0.0, 3.869, -0.684], [-3.869, 5.804, 0.684], [-3.869, 9.673, 0.684], [0.0, 1.935, 0.684], [0.0, 5.804, 0.684], [1.935, 5.804, 2.052], [-1.935, 5.804, 2.052], [-5.804, 5.804, 2.052], [1.935, 1.935, 2.052], [-1.935, 3.869, 3.42], [-1.935, 7.738, 3.42], [-5.804, 7.738, 3.42], [1.935, 3.869, 3.42], [0.0, 0.0, 4.788], [0.0, 3.869, 4.788], [-3.869, 3.869, 4.788], [-3.869, 7.738, 4.788], [0.023, 1.927, 6.171], [0.055, 5.803, 6.134], [-3.913, 5.798, 6.148], [-3.899, 9.683, 6.163], [-1.919, 5.76, 7.395], [-1.987, 9.699, 7.539], [1.969, 5.708, 7.561], [1.94, 2.036, 7.593], [-1.86, 3.868, 8.746], [-5.754, 7.797, 8.893], [-2.078, 7.616, 8.831], [1.903, 3.896, 9.045], [-3.835, 4.149, 9.848], [-1.846, 9.64, 10.376], [0.047, 0.196, 10.291], [-3.867, 7.488, 10.476], [-1.064, 4.305, 10.934], [1.369, 4.156, 11.433], [-1.389, 6.826, 11.536], [-4.271, 9.593, 11.779], [-3.469, 5.11, 12.112], [-0.435, 2.124, 12.118], [-6.176, 7.67, 12.404], [0.952, 6.449, 12.46], [-2.095, 8.993, 12.888], [3.027, 3.786, 13.242], [0.403, 3.653, 13.903], [-2.209, 6.242, 13.908], [-4.835, 8.831, 14.126], [-2.154, 3.71, 14.562], [-4.701, 6.318, 14.702], [0.464, 1.225, 14.854], [-2.747, 8.235, 15.428], [2.384, 3.139, 15.613], [-0.231, 5.687, 15.329], [-6.686, 6.891, 16.24], [-1.632, 1.792, 16.169], [-4.098, 4.297, 16.125], [-4.019, 7.005, 17.186], [1.142, 1.84, 17.281], [-1.425, 4.439, 17.104], [-4.077, 9.499, 17.941], [1.045, 4.358, 17.91], [-1.517, 6.944, 17.854], [-6.026, 7.581, 18.714], [-0.89, 2.423, 18.657], [-3.433, 4.979, 18.639], [-2.056, 8.941, 19.358], [3.086, 3.797, 19.448], [0.468, 6.362, 19.326], [-4.801, 8.866, 20.428], [0.436, 3.626, 20.371], [-2.189, 6.253, 20.325], [-4.713, 6.352, 21.104], [0.436, 1.155, 21.248], [-2.082, 3.718, 21.029]]}}, {"contact_face": "(010)", "contact_strains_percent": [5.9, -2.6], "area_angstrom2": 74.9, "formula": "Al40Ge28P40Pd33", "electron_barrier_eV": 0.69, "hole_barrier_eV": 1.57, "interface_energy_J_per_m2": 1.06, "rough_electron_barriers_at_the_semiconductors_upper_and_lower_faces_from_the_field_in_its_middle_eV": [0.75, 0.63], "depth_of_the_deepest_atom_whose_bonding_differs_from_the_bulks_angstrom": 4.1, "k_mesh": [4, 4, 1], "largest_force_eV_per_angstrom": 0.084, "relaxation_settled": true, "thickest_mixed_layer_angstrom": 0.9, "contact_atoms": 61, "contact_atoms_over_3.6_angstrom_from_the_semiconductors": 32, "structure_from_the_learned_potential": {"lattice_angstrom": [[3.869, 7.738, 0.0], [-7.738, 3.869, 0.0], [0.598, -2.136, 34.816]], "species": ["Pd", "Ge", "Pd", "Ge", "Pd", "Ge", "Pd", "Ge", "Pd", "Ge", "Pd", "Al", "Pd", "Pd", "Ge", "Ge", "P", "P", "P", "P", "P", "Al", "Al", "Al", "Al", "Al", "P", "P", "P", "P", "P", "Al", "Al", "Al", "Al", "Al", "P", "P", "P", "P", "P", "Al", "Al", "Al", "Al", "Al", "P", "P", "P", "P", "P", "Al", "Al", "Al", "Al", "Al", "P", "P", "P", "P", "P", "Al", "Al", "Al", "Al", "Al", "P", "P", "P", "P", "P", "Al", "Al", "Al", "Al", "Al", "P", "P", "P", "P", "P", "Al", "Al", "Al", "Al", "Al", "P", "P", "P", "P", "P", "Al", "Pd", "Al", "Pd", "Al", "Pd", "Pd", "Al", "Pd", "Ge", "Pd", "Ge", "Ge", "Ge", "Pd", "Pd", "Ge", "Pd", "Pd", "Pd", "Ge", "Ge", "Pd", "Pd", "Ge", "Ge", "Ge", "Ge", "Pd", "Pd", "Pd", "Pd", "Ge", "Ge", "Pd", "Pd", "Ge", "Ge", "Pd", "Pd", "Ge", "Ge", "Ge", "Ge", "Pd", "Pd", "Pd", "Pd", "Ge", "Ge"], "cartesian_positions_angstrom": [[-0.024, 5.846, -13.835], [-4.481, 6.145, -13.67], [-2.7, 4.251, -13.673], [-0.438, 3.265, -13.655], [-4.681, 9.91, -13.564], [1.34, 7.954, -13.565], [-5.844, 3.791, -13.411], [-2.206, 8.983, -13.391], [-6.494, 6.2, -12.15], [1.347, 4.748, -12.006], [-1.887, 1.999, -12.0], [-2.068, 6.014, -12.07], [-0.527, 7.848, -11.85], [-3.94, 7.761, -11.756], [-3.848, 11.537, -11.646], [-4.083, 3.789, -11.613], [0.046, 5.968, -10.381], [-0.076, 9.606, -10.305], [-3.848, 5.802, -10.268], [-3.881, 9.633, -10.233], [-0.044, 1.833, -10.196], [-2.009, 1.931, -8.913], [1.925, 5.894, -8.888], [-1.873, 5.736, -8.904], [-5.817, 5.805, -8.88], [-1.967, 9.677, -8.874], [1.927, 3.905, -7.569], [-1.927, 7.706, -7.563], [-1.926, 3.844, -7.526], [-5.789, 3.872, -7.511], [1.916, 7.775, -7.494], [-0.02, 7.74, -6.144], [-3.86, 3.871, -6.143], [-3.871, 7.736, -6.172], [0.002, 0.008, -6.148], [0.014, 3.863, -6.155], [0.0, 9.673, -4.788], [-3.869, 5.804, -4.788], [-3.869, 9.673, -4.788], [0.0, 1.935, -4.788], [0.0, 5.804, -4.788], [1.935, 5.804, -3.42], [-1.935, 1.935, -3.42], [-1.935, 5.804, -3.42], [-1.935, 9.673, -3.42], [-5.804, 5.804, -3.42], [1.935, 7.738, -2.052], [-1.935, 3.869, -2.052], [-1.935, 7.738, -2.052], [-5.804, 3.869, -2.052], [1.935, 3.869, -2.052], [-3.869, 7.738, -0.684], [0.0, 0.0, -0.684], [0.0, 3.869, -0.684], [0.0, 7.738, -0.684], [-3.869, 3.869, -0.684], [-3.869, 9.673, 0.684], [0.0, 1.935, 0.684], [0.0, 5.804, 0.684], [-3.869, 1.935, 0.684], [-3.869, 5.804, 0.684], [-1.935, 5.804, 2.052], [-1.935, 9.673, 2.052], [-5.804, 5.804, 2.052], [1.935, 5.804, 2.052], [-1.935, 1.935, 2.052], [-1.935, 7.738, 3.42], [-5.804, 3.869, 3.42], [1.935, 3.869, 3.42], [1.935, 7.738, 3.42], [-1.935, 3.869, 3.42], [0.0, 3.869, 4.788], [0.0, 7.738, 4.788], [-3.869, 3.869, 4.788], [-3.869, 7.738, 4.788], [0.0, 0.0, 4.788], [-0.036, 5.804, 6.174], [-3.863, 1.914, 6.156], [-3.89, 5.818, 6.179], [-3.844, 9.68, 6.147], [0.022, 1.933, 6.177], [1.943, 5.762, 7.462], [-1.924, 1.835, 7.494], [-1.975, 5.85, 7.547], [-1.911, 9.774, 7.533], [-5.801, 5.84, 7.578], [-2.045, 3.735, 8.868], [2.033, 7.628, 8.918], [-5.699, 3.934, 8.941], [-5.782, 7.787, 8.949], [-2.102, 7.923, 8.986], [-0.021, 7.526, 10.096], [-1.964, 5.816, 10.094], [-0.089, 4.018, 10.172], [-3.705, 11.014, 10.231], [-3.903, 4.044, 10.534], [-3.96, 7.897, 10.569], [-1.3, 9.578, 10.851], [2.082, 5.742, 10.842], [-2.197, 2.038, 10.88], [0.305, 1.605, 11.165], [0.024, 5.876, 12.145], [-5.451, 6.8, 12.35], [-3.298, 9.545, 12.48], [0.194, 8.508, 12.562], [-3.327, 5.597, 12.551], [-5.909, 4.012, 12.602], [-1.521, 3.858, 12.553], [2.596, 7.638, 12.642], [-2.125, 2.082, 14.308], [-3.946, 7.874, 14.306], [-3.963, 3.938, 14.26], [1.876, 5.848, 14.204], [-1.336, 9.487, 14.296], [0.574, 3.746, 14.134], [0.253, 1.195, 14.283], [-1.612, 6.824, 14.091], [-3.357, 9.617, 15.985], [-1.408, 3.787, 16.013], [2.557, 7.593, 15.95], [-3.25, 5.642, 15.978], [-5.939, 4.017, 15.965], [-0.105, 5.925, 15.972], [0.215, 8.504, 16.021], [-5.605, 6.629, 15.935], [-2.093, 2.032, 17.761], [-3.985, 7.882, 17.663], [-3.918, 3.942, 17.719], [1.919, 5.879, 17.728], [-1.342, 9.545, 17.723], [0.616, 3.706, 17.751], [0.258, 1.082, 17.763], [-1.649, 6.953, 17.69], [-3.352, 9.501, 19.526], [-1.44, 3.825, 19.391], [2.505, 7.552, 19.51], [-3.182, 5.71, 19.396], [-5.951, 3.95, 19.558], [-0.134, 5.979, 19.436], [0.138, 8.524, 19.527], [-5.514, 6.554, 19.391]]}, "structure_relaxed_in_r2scan": {"lattice_angstrom": [[3.869, 7.738, 0.0], [-7.738, 3.869, 0.0], [0.601, -2.129, 34.827]], "species": ["Pd", "Ge", "Pd", "Ge", "Pd", "Ge", "Pd", "Ge", "Pd", "Ge", "Pd", "Al", "Pd", "Pd", "Ge", "Ge", "P", "P", "P", "P", "P", "Al", "Al", "Al", "Al", "Al", "P", "P", "P", "P", "P", "Al", "Al", "Al", "Al", "Al", "P", "P", "P", "P", "P", "Al", "Al", "Al", "Al", "Al", "P", "P", "P", "P", "P", "Al", "Al", "Al", "Al", "Al", "P", "P", "P", "P", "P", "Al", "Al", "Al", "Al", "Al", "P", "P", "P", "P", "P", "Al", "Al", "Al", "Al", "Al", "P", "P", "P", "P", "P", "Al", "Al", "Al", "Al", "Al", "P", "P", "P", "P", "P", "Al", "Pd", "Al", "Pd", "Al", "Pd", "Pd", "Al", "Pd", "Ge", "Pd", "Ge", "Ge", "Ge", "Pd", "Pd", "Ge", "Pd", "Pd", "Pd", "Ge", "Ge", "Pd", "Pd", "Ge", "Ge", "Ge", "Ge", "Pd", "Pd", "Pd", "Pd", "Ge", "Ge", "Pd", "Pd", "Ge", "Ge", "Pd", "Pd", "Ge", "Ge", "Ge", "Ge", "Pd", "Pd", "Pd", "Pd", "Ge", "Ge"], "cartesian_positions_angstrom": [[-0.016, 5.83, -13.844], [-4.509, 6.15, -13.685], [-2.722, 4.251, -13.683], [-0.475, 3.257, -13.68], [-4.686, 9.904, -13.56], [1.37, 7.958, -13.584], [-5.814, 3.766, -13.401], [-2.21, 8.974, -13.368], [-6.552, 6.166, -12.184], [1.324, 4.716, -12.011], [-1.88, 1.997, -11.963], [-2.095, 6.057, -12.134], [-0.479, 7.845, -11.865], [-3.966, 7.751, -11.768], [-3.82, 11.521, -11.648], [-4.048, 3.807, -11.609], [0.038, 5.952, -10.382], [-0.069, 9.614, -10.311], [-3.859, 5.813, -10.24], [-3.878, 9.625, -10.226], [-0.026, 1.8, -10.183], [-2.003, 1.928, -8.924], [1.921, 5.904, -8.896], [-1.878, 5.732, -8.918], [-5.808, 5.818, -8.865], [-1.961, 9.664, -8.879], [1.927, 3.918, -7.556], [-1.921, 7.695, -7.556], [-1.924, 3.84, -7.53], [-5.789, 3.868, -7.514], [1.92, 7.779, -7.492], [-0.016, 7.738, -6.148], [-3.86, 3.87, -6.153], [-3.867, 7.737, -6.178], [0.006, 0.005, -6.155], [0.012, 3.866, -6.161], [0.0, 9.673, -4.788], [-3.869, 5.804, -4.788], [-3.869, 9.673, -4.788], [0.0, 1.935, -4.788], [0.0, 5.804, -4.788], [1.935, 5.804, -3.42], [-1.935, 1.935, -3.42], [-1.935, 5.804, -3.42], [-1.935, 9.673, -3.42], [-5.804, 5.804, -3.42], [1.935, 7.738, -2.052], [-1.935, 3.869, -2.052], [-1.935, 7.738, -2.052], [-5.804, 3.869, -2.052], [1.935, 3.869, -2.052], [-3.869, 7.738, -0.684], [0.0, 0.0, -0.684], [0.0, 3.869, -0.684], [0.0, 7.738, -0.684], [-3.869, 3.869, -0.684], [-3.869, 9.673, 0.684], [0.0, 1.935, 0.684], [0.0, 5.804, 0.684], [-3.869, 1.935, 0.684], [-3.869, 5.804, 0.684], [-1.935, 5.804, 2.052], [-1.935, 9.673, 2.052], [-5.804, 5.804, 2.052], [1.935, 5.804, 2.052], [-1.935, 1.935, 2.052], [-1.935, 7.738, 3.42], [-5.804, 3.869, 3.42], [1.935, 3.869, 3.42], [1.935, 7.738, 3.42], [-1.935, 3.869, 3.42], [0.0, 3.869, 4.788], [0.0, 7.738, 4.788], [-3.869, 3.869, 4.788], [-3.869, 7.738, 4.788], [0.0, 0.0, 4.788], [-0.039, 5.806, 6.158], [-3.863, 1.919, 6.152], [-3.889, 5.813, 6.169], [-3.849, 9.687, 6.142], [0.028, 1.926, 6.174], [1.931, 5.775, 7.458], [-1.923, 1.839, 7.498], [-1.973, 5.847, 7.539], [-1.917, 9.774, 7.529], [-5.792, 5.831, 7.592], [-1.991, 3.73, 8.868], [1.988, 7.642, 8.915], [-5.674, 3.916, 8.958], [-5.779, 7.8, 8.914], [-2.099, 7.917, 8.949], [-0.05, 7.529, 10.11], [-1.983, 5.822, 10.049], [-0.054, 4.048, 10.17], [-3.74, 11.119, 10.24], [-3.854, 4.038, 10.534], [-3.958, 7.953, 10.528], [-1.311, 9.621, 10.807], [2.091, 5.769, 10.903], [-2.214, 2.022, 10.902], [0.325, 1.678, 11.29], [-0.031, 5.854, 12.114], [-5.417, 6.888, 12.32], [-3.289, 9.505, 12.481], [0.192, 8.504, 12.57], [-3.34, 5.592, 12.542], [-5.918, 3.977, 12.653], [-1.549, 3.824, 12.59], [2.619, 7.641, 12.664], [-2.131, 2.043, 14.357], [-3.991, 7.855, 14.334], [-3.931, 3.909, 14.258], [1.889, 5.857, 14.205], [-1.359, 9.449, 14.303], [0.6, 3.739, 14.114], [0.263, 1.198, 14.312], [-1.632, 6.84, 14.082], [-3.348, 9.618, 15.999], [-1.382, 3.794, 15.998], [2.574, 7.554, 16.001], [-3.233, 5.613, 15.974], [-5.899, 4.034, 15.952], [-0.114, 5.94, 15.938], [0.218, 8.488, 16.029], [-5.609, 6.627, 15.954], [-2.095, 2.039, 17.709], [-3.988, 7.861, 17.638], [-3.919, 3.943, 17.727], [1.887, 5.841, 17.738], [-1.338, 9.531, 17.715], [0.598, 3.687, 17.771], [0.268, 1.077, 17.752], [-1.634, 6.935, 17.714], [-3.347, 9.476, 19.51], [-1.453, 3.805, 19.386], [2.512, 7.546, 19.481], [-3.176, 5.707, 19.395], [-5.961, 3.949, 19.559], [-0.14, 5.971, 19.509], [0.126, 8.509, 19.531], [-5.506, 6.563, 19.398]]}}, {"contact_face": "(101)", "contact_strains_percent": [5.7, -6.7], "area_angstrom2": 89.8, "formula": "Al52Ge41P48Pd50", "electron_barrier_eV": 0.89, "hole_barrier_eV": 1.37, "interface_energy_J_per_m2": 1.07, "depth_of_the_deepest_atom_whose_bonding_differs_from_the_bulks_angstrom": 4.1, "k_mesh": [4, 4, 1], "largest_force_eV_per_angstrom": 0.07, "relaxation_settled": true, "thickest_mixed_layer_angstrom": 0.8, "contact_atoms": 91, "contact_atoms_over_3.6_angstrom_from_the_semiconductors": 57, "structure_from_the_learned_potential": {"lattice_angstrom": [[3.869, 7.738, 0.0], [-7.738, 7.738, 0.0], [-3.173, -0.282, 39.116]], "species": ["Ge", "Ge", "Ge", "Ge", "Pd", "Ge", "Pd", "Pd", "Pd", "Pd", "Pd", "Ge", "Pd", "Pd", "Pd", "Pd", "Pd", "Ge", "Al", "Pd", "Al", "Ge", "Al", "Al", "P", "P", "P", "P", "P", "P", "Al", "Al", "Al", "Al", "Al", "Al", "P", "P", "P", "P", "P", "P", "Al", "Al", "Al", "Al", "Al", "Al", "P", "P", "P", "P", "P", "P", "Al", "Al", "Al", "Al", "Al", "Al", "P", "P", "P", "P", "P", "P", "Al", "Al", "Al", "Al", "Al", "Al", "P", "P", "P", "P", "P", "P", "Al", "Al", "Al", "Al", "Al", "Al", "P", "P", "P", "P", "P", "P", "Al", "Al", "Al", "Al", "Al", "Al", "P", "P", "P", "P", "P", "P", "Al", "Al", "Al", "Al", "Al", "Al", "P", "P", "P", "P", "P", "P", "Al", "Al", "Pd", "Al", "Al", "Al", "Al", "Pd", "Pd", "Ge", "Pd", "Ge", "Ge", "Pd", "Pd", "Pd", "Pd", "Ge", "Ge", "Pd", "Pd", "Pd", "Pd", "Pd", "Pd", "Ge", "Ge", "Ge", "Ge", "Ge", "Ge", "Ge", "Ge", "Ge", "Ge", "Pd", "Pd", "Pd", "Pd", "Pd", "Pd", "Pd", "Pd", "Pd", "Pd", "Pd", "Pd", "Ge", "Ge", "Ge", "Ge", "Ge", "Ge", "Ge", "Ge", "Ge", "Ge", "Ge", "Ge", "Pd", "Pd", "Pd", "Pd", "Pd", "Pd", "Pd", "Pd", "Pd", "Pd", "Pd", "Pd", "Ge", "Ge", "Ge", "Ge", "Ge", "Ge"], "cartesian_positions_angstrom": [[-5.5, 7.742, -15.083], [-2.8, 5.282, -15.001], [-0.314, 2.637, -14.961], [-1.626, 10.602, -14.433], [3.682, 7.917, -14.181], [1.127, 8.271, -14.174], [-0.778, 6.725, -14.108], [1.864, 3.99, -14.105], [-3.615, 9.239, -14.145], [-1.386, 12.943, -14.062], [0.855, 10.694, -14.052], [-3.885, 13.167, -14.041], [1.812, 6.424, -12.707], [-5.558, 7.594, -12.664], [-2.777, 5.47, -12.556], [-0.085, 2.542, -12.54], [-1.291, 9.151, -12.47], [-0.293, 4.927, -12.27], [-5.383, 10.007, -12.303], [-3.33, 11.544, -12.14], [-0.628, 11.631, -11.807], [-3.334, 7.896, -11.679], [3.731, 7.721, -11.56], [0.266, 7.68, -11.34], [-3.781, 13.357, -10.484], [-3.771, 5.839, -10.315], [-3.859, 9.828, -10.303], [-0.064, 1.942, -10.244], [-0.093, 9.797, -10.276], [0.007, 5.764, -10.062], [-5.804, 5.837, -9.017], [2.086, 5.708, -8.954], [-5.84, 9.677, -8.921], [1.902, 9.703, -8.904], [-1.962, 5.777, -8.793], [-1.966, 9.728, -8.839], [1.941, 7.704, -7.6], [-5.798, 7.732, -7.575], [-1.926, 11.681, -7.538], [-1.957, 7.762, -7.512], [-5.777, 11.578, -7.514], [-1.958, 3.842, -7.468], [-0.008, 0.001, -6.183], [0.017, 3.867, -6.148], [0.019, 7.734, -6.174], [-0.023, 11.61, -6.132], [-3.89, 7.74, -6.151], [-3.854, 11.611, -6.149], [0.0, 1.935, -4.788], [0.0, 5.804, -4.788], [0.0, 9.673, -4.788], [-3.869, 5.804, -4.788], [-3.869, 9.673, -4.788], [-3.869, 13.542, -4.788], [-5.804, 5.804, -3.42], [-5.804, 9.673, -3.42], [1.935, 5.804, -3.42], [1.935, 9.673, -3.42], [-1.935, 5.804, -3.42], [-1.935, 9.673, -3.42], [-5.804, 7.738, -2.052], [-5.804, 11.608, -2.052], [1.935, 7.738, -2.052], [-1.935, 3.869, -2.052], [-1.935, 7.738, -2.052], [-1.935, 11.608, -2.052], [0.0, 11.608, -0.684], [-3.869, 7.738, -0.684], [-3.869, 11.608, -0.684], [0.0, 0.0, -0.684], [0.0, 3.869, -0.684], [0.0, 7.738, -0.684], [-3.869, 5.804, 0.684], [-3.869, 9.673, 0.684], [-3.869, 13.542, 0.684], [0.0, 1.935, 0.684], [0.0, 5.804, 0.684], [0.0, 9.673, 0.684], [1.935, 9.673, 2.052], [-1.935, 5.804, 2.052], [-1.935, 9.673, 2.052], [-1.935, 13.542, 2.052], [-5.804, 9.673, 2.052], [1.935, 5.804, 2.052], [-1.935, 3.869, 3.42], [-1.935, 7.738, 3.42], [-1.935, 11.608, 3.42], [-5.804, 7.738, 3.42], [-5.804, 11.608, 3.42], [1.935, 7.738, 3.42], [0.0, 0.0, 4.788], [0.0, 3.869, 4.788], [0.0, 7.738, 4.788], [-3.869, 3.869, 4.788], [-3.869, 7.738, 4.788], [-3.869, 11.608, 4.788], [0.016, 1.94, 6.159], [0.018, 5.813, 6.161], [0.001, 9.658, 6.146], [-3.866, 5.805, 6.183], [-3.89, 9.665, 6.156], [-3.879, 13.554, 6.193], [-1.945, 9.474, 7.472], [-1.93, 1.961, 7.5], [-1.94, 13.53, 7.532], [-5.801, 9.755, 7.554], [-1.906, 5.796, 7.538], [1.929, 5.839, 7.576], [-1.941, 11.411, 8.767], [1.876, 7.809, 8.892], [-1.787, 3.876, 8.875], [1.871, 3.938, 9.022], [-5.863, 7.9, 9.004], [-2.04, 7.646, 9.012], [-3.802, 3.894, 10.003], [-3.8, 10.88, 10.103], [-5.518, 5.819, 10.088], [-0.106, 0.585, 10.234], [-0.049, 7.674, 10.28], [-0.112, 3.77, 10.669], [-3.615, 7.242, 10.941], [-5.287, 9.169, 11.05], [-5.34, 12.328, 11.38], [0.436, 10.027, 11.967], [0.124, 5.975, 12.069], [-2.708, 12.338, 12.11], [2.384, 7.057, 12.243], [-0.897, 1.86, 12.215], [-1.581, 8.375, 12.233], [-4.003, 4.84, 12.241], [-6.688, 7.087, 12.277], [-3.744, 9.52, 12.937], [1.292, 4.064, 13.644], [-1.793, 10.761, 13.861], [0.818, 8.298, 13.87], [-1.226, 4.269, 13.82], [-3.847, 7.148, 13.807], [-4.381, 13.192, 13.945], [-6.076, 9.397, 13.874], [-1.276, 6.745, 14.027], [-3.658, 4.534, 14.669], [-6.245, 7.015, 14.734], [-0.98, 1.911, 14.73], [-2.818, 12.206, 15.644], [2.282, 7.092, 15.588], [-0.285, 9.748, 15.618], [-5.237, 9.991, 16.152], [-0.132, 4.843, 16.152], [-2.786, 7.489, 16.168], [-7.27, 8.548, 16.478], [-2.14, 3.439, 16.474], [-4.692, 5.973, 16.476], [-2.69, 9.869, 16.564], [-5.323, 12.43, 16.484], [-0.196, 7.297, 16.435], [2.359, 7.094, 18.098], [-0.161, 9.656, 18.122], [-2.75, 12.244, 18.152], [-4.682, 8.408, 18.092], [0.492, 3.252, 18.058], [-2.126, 5.879, 18.073], [-6.64, 6.943, 18.32], [-1.456, 1.793, 18.278], [-4.037, 4.364, 18.323], [-5.238, 12.414, 18.963], [-0.094, 7.243, 18.956], [-2.653, 9.823, 19.026], [-5.748, 9.907, 19.818], [-0.597, 4.75, 19.834], [-3.171, 7.328, 19.877], [3.391, 7.624, 20.511], [0.803, 10.231, 20.508], [-1.762, 12.787, 20.55], [1.422, 6.174, 20.725], [-1.127, 8.73, 20.76], [-3.747, 11.334, 20.754], [-5.626, 7.49, 20.735], [-0.481, 2.329, 20.69], [-3.038, 4.925, 20.758], [-0.462, 4.687, 22.356], [-3.066, 7.292, 22.388], [-5.707, 9.849, 22.318], [-3.679, 13.731, 22.344], [1.417, 8.618, 22.328], [-1.073, 11.175, 22.4], [2.08, 4.562, 22.609], [-0.512, 7.116, 22.625], [-3.054, 9.726, 22.581], [-0.435, 2.272, 23.193], [-2.893, 4.877, 23.299], [-5.525, 7.456, 23.266]]}, "structure_relaxed_in_r2scan": {"lattice_angstrom": [[3.869, 7.738, 0.0], [-7.738, 7.738, 0.0], [-3.199, -0.295, 39.132]], "species": ["Ge", "Ge", "Ge", "Ge", "Pd", "Ge", "Pd", "Pd", "Pd", "Pd", "Pd", "Ge", "Pd", "Pd", "Pd", "Pd", "Pd", "Ge", "Al", "Pd", "Al", "Ge", "Al", "Al", "P", "P", "P", "P", "P", "P", "Al", "Al", "Al", "Al", "Al", "Al", "P", "P", "P", "P", "P", "P", "Al", "Al", "Al", "Al", "Al", "Al", "P", "P", "P", "P", "P", "P", "Al", "Al", "Al", "Al", "Al", "Al", "P", "P", "P", "P", "P", "P", "Al", "Al", "Al", "Al", "Al", "Al", "P", "P", "P", "P", "P", "P", "Al", "Al", "Al", "Al", "Al", "Al", "P", "P", "P", "P", "P", "P", "Al", "Al", "Al", "Al", "Al", "Al", "P", "P", "P", "P", "P", "P", "Al", "Al", "Al", "Al", "Al", "Al", "P", "P", "P", "P", "P", "P", "Al", "Al", "Pd", "Al", "Al", "Al", "Al", "Pd", "Pd", "Ge", "Pd", "Ge", "Ge", "Pd", "Pd", "Pd", "Pd", "Ge", "Ge", "Pd", "Pd", "Pd", "Pd", "Pd", "Pd", "Ge", "Ge", "Ge", "Ge", "Ge", "Ge", "Ge", "Ge", "Ge", "Ge", "Pd", "Pd", "Pd", "Pd", "Pd", "Pd", "Pd", "Pd", "Pd", "Pd", "Pd", "Pd", "Ge", "Ge", "Ge", "Ge", "Ge", "Ge", "Ge", "Ge", "Ge", "Ge", "Ge", "Ge", "Pd", "Pd", "Pd", "Pd", "Pd", "Pd", "Pd", "Pd", "Pd", "Pd", "Pd", "Pd", "Ge", "Ge", "Ge", "Ge", "Ge", "Ge"], "cartesian_positions_angstrom": [[-5.516, 7.734, -15.106], [-2.786, 5.294, -15.025], [-0.339, 2.625, -14.939], [-1.616, 10.592, -14.441], [3.657, 7.902, -14.215], [1.116, 8.306, -14.197], [-0.784, 6.743, -14.102], [1.83, 4.036, -14.126], [-3.585, 9.186, -14.143], [-1.377, 12.947, -14.062], [0.858, 10.727, -14.058], [-3.869, 13.157, -13.98], [1.779, 6.452, -12.744], [-5.625, 7.646, -12.678], [-2.798, 5.45, -12.568], [-0.017, 2.522, -12.529], [-1.337, 9.162, -12.428], [-0.326, 4.916, -12.275], [-5.327, 10.039, -12.37], [-3.313, 11.553, -12.065], [-0.669, 11.647, -11.779], [-3.402, 7.876, -11.654], [3.653, 7.721, -11.582], [0.255, 7.684, -11.339], [-3.746, 13.383, -10.467], [-3.758, 5.821, -10.301], [-3.869, 9.797, -10.282], [-0.059, 1.905, -10.233], [-0.095, 9.811, -10.286], [0.019, 5.76, -10.071], [-5.78, 5.827, -9.001], [2.101, 5.718, -8.963], [-5.845, 9.655, -8.912], [1.899, 9.712, -8.921], [-1.948, 5.772, -8.798], [-1.96, 9.721, -8.842], [1.946, 7.71, -7.6], [-5.79, 7.719, -7.558], [-1.925, 11.671, -7.531], [-1.946, 7.759, -7.512], [-5.778, 11.581, -7.524], [-1.956, 3.839, -7.467], [-0.005, 0.003, -6.186], [0.017, 3.868, -6.155], [0.025, 7.733, -6.178], [-0.02, 11.609, -6.134], [-3.88, 7.738, -6.154], [-3.858, 11.609, -6.155], [0.0, 1.935, -4.788], [0.0, 5.804, -4.788], [0.0, 9.673, -4.788], [-3.869, 5.804, -4.788], [-3.869, 9.673, -4.788], [-3.869, 13.542, -4.788], [-5.804, 5.804, -3.42], [-5.804, 9.673, -3.42], [1.935, 5.804, -3.42], [1.935, 9.673, -3.42], [-1.935, 5.804, -3.42], [-1.935, 9.673, -3.42], [-5.804, 7.738, -2.052], [-5.804, 11.608, -2.052], [1.935, 7.738, -2.052], [-1.935, 3.869, -2.052], [-1.935, 7.738, -2.052], [-1.935, 11.608, -2.052], [0.0, 11.608, -0.684], [-3.869, 7.738, -0.684], [-3.869, 11.608, -0.684], [0.0, 0.0, -0.684], [0.0, 3.869, -0.684], [0.0, 7.738, -0.684], [-3.869, 5.804, 0.684], [-3.869, 9.673, 0.684], [-3.869, 13.542, 0.684], [0.0, 1.935, 0.684], [0.0, 5.804, 0.684], [0.0, 9.673, 0.684], [1.935, 9.673, 2.052], [-1.935, 5.804, 2.052], [-1.935, 9.673, 2.052], [-1.935, 13.542, 2.052], [-5.804, 9.673, 2.052], [1.935, 5.804, 2.052], [-1.935, 3.869, 3.42], [-1.935, 7.738, 3.42], [-1.935, 11.608, 3.42], [-5.804, 7.738, 3.42], [-5.804, 11.608, 3.42], [1.935, 7.738, 3.42], [0.0, 0.0, 4.788], [0.0, 3.869, 4.788], [0.0, 7.738, 4.788], [-3.869, 3.869, 4.788], [-3.869, 7.738, 4.788], [-3.869, 11.608, 4.788], [0.023, 1.941, 6.15], [0.02, 5.812, 6.152], [0.002, 9.662, 6.134], [-3.877, 5.803, 6.181], [-3.893, 9.666, 6.15], [-3.876, 13.553, 6.19], [-1.941, 9.479, 7.46], [-1.927, 1.972, 7.484], [-1.946, 13.541, 7.554], [-5.8, 9.758, 7.56], [-1.909, 5.802, 7.524], [1.93, 5.849, 7.576], [-1.939, 11.418, 8.765], [1.873, 7.822, 8.871], [-1.79, 3.883, 8.866], [1.876, 3.945, 9.003], [-5.873, 7.908, 9.01], [-2.018, 7.649, 8.971], [-3.802, 3.862, 10.013], [-3.796, 10.9, 10.091], [-5.489, 5.838, 10.104], [-0.124, 0.577, 10.232], [-0.053, 7.743, 10.276], [-0.114, 3.767, 10.639], [-3.554, 7.255, 10.925], [-5.272, 9.169, 11.029], [-5.385, 12.228, 11.414], [0.45, 10.006, 11.981], [0.14, 5.988, 12.064], [-2.703, 12.358, 12.153], [2.395, 7.044, 12.188], [-0.864, 1.879, 12.193], [-1.564, 8.365, 12.262], [-3.952, 4.844, 12.238], [-6.688, 7.111, 12.275], [-3.71, 9.533, 12.914], [1.317, 4.048, 13.716], [-1.759, 10.784, 13.868], [0.851, 8.274, 13.888], [-1.176, 4.269, 13.829], [-3.807, 7.153, 13.802], [-4.409, 13.209, 13.936], [-6.052, 9.38, 13.851], [-1.268, 6.729, 14.045], [-3.631, 4.542, 14.674], [-6.246, 7.015, 14.723], [-0.959, 1.89, 14.704], [-2.827, 12.212, 15.634], [2.288, 7.102, 15.614], [-0.281, 9.724, 15.618], [-5.23, 9.99, 16.124], [-0.145, 4.847, 16.166], [-2.784, 7.482, 16.192], [-7.272, 8.556, 16.489], [-2.126, 3.405, 16.453], [-4.706, 5.978, 16.474], [-2.699, 9.873, 16.552], [-5.352, 12.428, 16.484], [-0.197, 7.287, 16.47], [2.396, 7.069, 18.121], [-0.164, 9.642, 18.134], [-2.762, 12.25, 18.15], [-4.67, 8.414, 18.075], [0.468, 3.255, 18.065], [-2.09, 5.833, 18.081], [-6.616, 6.95, 18.325], [-1.462, 1.774, 18.294], [-4.037, 4.352, 18.299], [-5.254, 12.401, 18.963], [-0.092, 7.246, 18.977], [-2.661, 9.833, 19.004], [-5.751, 9.902, 19.822], [-0.595, 4.73, 19.871], [-3.164, 7.32, 19.856], [3.358, 7.628, 20.52], [0.794, 10.232, 20.504], [-1.77, 12.794, 20.541], [1.413, 6.147, 20.749], [-1.164, 8.751, 20.762], [-3.742, 11.326, 20.741], [-5.64, 7.497, 20.717], [-0.499, 2.323, 20.716], [-3.068, 4.931, 20.75], [-0.5, 4.696, 22.368], [-3.094, 7.303, 22.372], [-5.688, 9.827, 22.312], [-3.702, 13.725, 22.327], [1.379, 8.622, 22.342], [-1.061, 11.166, 22.405], [2.055, 4.54, 22.648], [-0.556, 7.126, 22.627], [-3.06, 9.745, 22.593], [-0.439, 2.274, 23.221], [-2.938, 4.897, 23.291], [-5.549, 7.432, 23.243]]}}], "notes_on_the_results": {"notes": ["the search could add or remove atoms at the chemical potentials given, as if from a reservoir, and the interface energy includes what that gained; had the two crystals been their only source, with pure elements left over, the same cells would give 1.59 J/m², or less if those elements reacted in turn"]}, "run_times": ["structure search with the learned potential PET-MAD, 3 runs (124 to 191 atoms): 521 to 880 s each on 16 vCPUs (AMD EPYC, Intel Xeon).", "r²SCAN relaxation in our DFT code, 3 runs (124 to 191 atoms): 135 to 274 s each on 16 vCPUs (AMD EPYC, Intel Xeon).", "r²SCAN single point in our DFT code (124 atoms): 535 s on 16 vCPUs (Intel Xeon).", "r²SCAN single point in our DFT code (141 atoms): 497 s on 16 vCPUs (AMD EPYC).", "r²SCAN single point in our DFT code (191 atoms): 177 s on 60 vCPUs (AMD EPYC)."]}